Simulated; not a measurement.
{"formula": "CuGaTe2", "space_group": "I-42d", "property": "dielectric response", "method": {"name": "r²SCAN perturbation theory for the field, and r²SCAN+rVV10 finite displacements for the vibrations, at 0 K", "program": "dft", "known_error": "In our tests against measurements, in r²SCAN, electronic permittivities were typically 5% off (81 crystals)."}, "notes": ["The values leave out spin–orbit coupling.", "The remaining notes are on the crystal's structure and ground state.", "r²SCAN+rVV10 puts Cu's and Ag's filled d levels too high, so such a compound's gap is typically 0.6 to 1.1 eV too narrow, and can close.", "With spin–orbit coupling a gap in r²SCAN+rVV10 is usually too narrow, so it needn't be nearer the real one than the gap without."], "caution": "Some of these results are doubtful; see the notes after them.", "values": {"static_permittivity": null, "electronic_permittivity": null, "ionic_permittivity": null, "refractive_index": null, "principal_refractive_indices": null, "birefringence": null, "reflectance_below_the_gap": null, "electronic_polarisability_Å3_per_formula_unit": null, "static_permittivity_tensor": null, "electronic_permittivity_tensor": null, "born_charges_e": null, "infrared_active_frequencies_cm-1": null, "permittivity_that_each_adds": null, "other_optical_frequencies_cm-1": null, "highest_polar_longitudinal_frequency_cm-1": null}, "structure": {"cell": {"a": 6.002, "c": 11.954}, "sites": [["Cu", "4a", 0, 0, 0], ["Ga", "4b", 0, 0, 0.5], ["Te", "8d", 0.2382, 0.25, 0.125]], "relaxed_in": "r²SCAN+rVV10", "starting_structure": "a calculated one from the Materials Project"}, "ground_state": {"method": "r²SCAN+rVV10", "program": "dft", "energy_above_hull_meV_per_atom": 0, "magnetic_order": "none"}, "notes_on_the_results": {"notes": ["The numbers that follow are only as calculated, and are too unsure to count as results. The response to a field didn't converge with the k-points. The DFT code puts the error of ε∞ at 0.89.", "Electronic permittivity ε∞, with the ions held: 11.55 in the plane of a and b and 11.57 along c, with a mean of 11.56. Well below the gap and above the vibrations, the mean gives a refractive index of 3.400, and the birefringence is 0.002, with the higher index for a field along c.", "Born charges in e, as means over directions: Cu +0.70, Ga +2.53, Te −1.62 (principal values −2.33, −1.31 and −1.20).", "Static permittivity, with the ions free and the cell held: 13.1 in the plane of a and b and 13.8 along c, with a mean of 13.3. Of the 1.76 that the ions add to the mean permittivity, 0.63 comes from the vibration at 208 cm⁻¹ (kinetic energy 71% Ga and 28% Te), 0.47 from that at 200 cm⁻¹ (56% Ga and 44% Te) and 0.29 from that at 199 cm⁻¹ (62% Ga and 38% Te). The lowest vibration that adds 0.1 or more is at 76 cm⁻¹ (48% Te, 28% Cu and 25% Ga), and adds 0.10. The polar vibrations' mean frequency, weighted by what each adds and taken over inverse squares, is 170 cm⁻¹.", "Optical vibrations at Γ, without the longitudinal shift, in cm⁻¹: 58* (×2), 76*, 78* (×2), 82, 136, 137, 151* (×2), 151, 164, 175* (×2), 179*, 199* (×2), 200*, 208* (×2), 210. Those marked * are infrared-active. The lowest optical vibration's kinetic energy is 56% Te, 30% Cu and 13% Ga, and the highest one's 71% Ga and 29% Te. With the field that a long polar wave brings, the highest frequency in any direction is 219 cm⁻¹.", "The remaining notes are on the crystal's structure and ground state.", "Learned potentials relaxed some other structures of this formula and put them higher, and DFT didn't calculate them, so one may still be lower."]}, "run_times": {"this_property": ["r²SCAN+rVV10 finite-difference Γ-point phonons with their ground state (8 atoms, 200 k-points): 4.6 min on 16 vCPUs (Intel Xeon).", "r²SCAN DFPT permittivity and Born charges with their ground state (8 atoms, 200 k-points, 800-point k-mesh for the field's response in a reduced basis): 7.7 min on 16 vCPUs (Intel Xeon).", "r²SCAN DFPT permittivity and Born charges with their ground state (8 atoms, 800 k-points, 1,920-point k-mesh for the field's response in a reduced basis): 20 min on 32 vCPUs (AMD EPYC).", "Together these used 14 vCPU-hours."]}}